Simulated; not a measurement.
{"formula": "CaPt2Al3", "space_group": "C2/m", "property": "plasma frequency and Fermi velocity", "method": {"name": "r²SCAN", "program": "The DFT code and BoltzTraP2 26.3.1", "known_error": "In our tests on 28 metals, its plasma frequencies missed the measured ones by 13% in the median and were mostly too high, most of all in the magnets Fe and FeSn, at 1.7 and 2.6 times the measured."}, "notes": ["BoltzTraP2 interpolated the bands from 700 irreducible k-points. The sums over the Fermi surface are at 300 K, without spin–orbit coupling. The plasma frequency is Drude's, unscreened. All electrons are taken to have one mean free path λ, which isn't calculated. Correlations that make electrons heavier are left out."], "structure": {"cell": {"a": 14.474, "b": 4.199, "c": 8.242, "beta": 113.58}, "sites": [["Ca", "4i", 0.1451, 0, 0.0809], ["Pt", "4i", 0.1703, 0, 0.6364], ["Pt", "4i", 0.484, 0, 0.8281], ["Al", "4i", 0.0189, 0, 0.3447], ["Al", "4i", 0.3229, 0, 0.5546], ["Al", "4i", 0.3801, 0, 0.268]], "relaxed_in": "r²SCAN", "starting_structure": "a calculated one from the Alexandria database"}, "values": {"plasma_frequency_eV": 3.93, "rms_fermi_velocity_1e5_m_per_s": 5.3, "resistivity_times_mean_free_path_1e-16_ohm_m2": 18.4, "lowest_plasma_frequency_eV": 2.99, "highest_plasma_frequency_eV": 4.98, "resistivity_times_mean_free_path_along_best_axis_1e-16_ohm_m2": 12.2, "resistivity_times_mean_free_path_along_worst_axis_1e-16_ohm_m2": 31.0}, "ground_state": {"method": "r²SCAN", "program": "dft", "energy_above_hull_meV_per_atom": 65, "magnetic_order": "none"}, "notes_on_the_results": {"notes": ["The plasma frequency is 4.98 eV along b, 3.56 at 4° from the normal to the ab plane and 2.99 at 4° from a, with a root mean square of 3.93. On their own k-mesh, these sums have 0.40 states per eV and atom at the Fermi level.", "The resistivity times λ is 12.2 × 10⁻¹⁶ Ω m² along b, 20.4 at 8° from the normal to the ab plane and 31.0 at 8° from a, with a harmonic mean of 18.4.", "The remaining notes are on the crystal's structure and ground state.", "Another structure of this formula, one built by analogy with a form of CaPd₂Al₃, in space group P6/mmm, lies 41 meV per atom below the crystal."]}, "run_times": {"this_property": ["r²SCAN single point with band energies, 5 runs (12 atoms, 200 k-points): from 11 s (bands at 263 k-points) to 39 s (bands at 320 k-points) on 16 vCPUs (Intel Xeon), summing to 1.9 min.", "BoltzTraP2, band interpolation and Boltzmann transport, 3 runs (12 atoms, 8 bands): from 5 s (112 irreducible k-points) to 8 s (700 irreducible k-points) on 4 vCPUs (AMD EPYC), summing to 18 s.", "Together these used 31 vCPU-minutes."]}}